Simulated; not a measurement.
{"formula": "Sc3Zr3MnTe2", "space_group": "P-62m", "property": "plasma frequency and Fermi velocity", "method": {"name": "r²SCAN", "program": "The DFT code and BoltzTraP2 26.3.1", "known_error": "In our tests on 28 metals, its plasma frequencies missed the measured ones by 13% in the median and were mostly too high, most of all in the magnets Fe and FeSn, at 1.7 and 2.6 times the measured."}, "notes": ["BoltzTraP2 interpolated the bands from 108 irreducible k-points. The sums over the Fermi surface are at 300 K, without spin–orbit coupling. The plasma frequency is Drude's, unscreened. All electrons are taken to have one mean free path λ, which isn't calculated. Correlations that make electrons heavier are left out.", "These are the figures of the magnetic order that is given, and can change much with that order.", "The remaining notes are on the crystal's structure and ground state.", "r²SCAN can give a metal moments that are too large, or that the real one lacks, and can choose the wrong order."], "values": {"plasma_frequency_eV": 2.28, "rms_fermi_velocity_1e5_m_per_s": 2.71, "resistivity_times_mean_free_path_1e-16_ohm_m2": 26.8, "lowest_plasma_frequency_eV": 1.61, "highest_plasma_frequency_eV": 3.23, "resistivity_times_mean_free_path_along_best_axis_1e-16_ohm_m2": 13.8, "resistivity_times_mean_free_path_along_worst_axis_1e-16_ohm_m2": 50.3, "spin_polarisation_of_current_percent": 35}, "structure": {"cell": {"a": 7.732, "c": 3.878}, "sites": [["Sc", "3f", 0.3966, 0, 0], ["Zr", "3g", 0.7645, 0, 0.5], ["Mn", "1a", 0, 0, 0], ["Te", "2d", "1/3", "2/3", 0.5]], "relaxed_in": "r²SCAN", "starting_structure": "a calculated one from the Open Quantum Materials Database"}, "ground_state": {"method": "r²SCAN", "program": "dft", "energy_above_hull_meV_per_atom": 19, "magnetic_order": "ferromagnetic"}, "notes_on_the_results": {"notes": ["The plasma frequency is 1.61 eV in the ab plane and 3.23 along c, with a root mean square of 2.28.", "The resistivity times λ is 50.3 × 10⁻¹⁶ Ω m² in the ab plane and 13.8 along c, with a harmonic mean of 26.8.", "The mean plasma frequency is 1.88 eV for the majority spin and 1.30 eV for the minority spin, which add in squares. In these sums the two spins have 0.33 and 0.28 states per eV and atom, with root-mean-square velocities of 3.04 and 2.26 × 10⁵ m/s. With one relaxation time, the current's spin polarisation is 35%, in favour of the majority spin."]}, "run_times": {"this_property": ["r²SCAN single point with band energies, 3 runs (9 atoms, 624 k-points, spin-polarised): from 27 s (bands at 49 k-points) to 59 s (bands at 320 k-points) on 16 vCPUs (AMD EPYC), summing to 2.0 min.", "BoltzTraP2, band interpolation and Boltzmann transport, 2 runs (9 atoms, 11 bands): 4 s (49 irreducible k-points) and 4 s (108 irreducible k-points) on 4 vCPUs (AMD EPYC).", "Together these used 33 vCPU-minutes."]}}